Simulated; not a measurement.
{"formula": "YScS", "space_group": "P3m1", "property": "band gap", "method": {"name": "HSE06, without phonons or spin–orbit coupling", "program": "dft", "known_error": "In our tests HSE06 left no gap in two magnets that are measured to have one of about 1 eV or more."}, "notes": ["The calculation keeps the crystal's symmetry, so it could miss a gap that needs orbitals or charges to order, or atoms to pair.", "The remaining notes are on the crystal's structure and ground state.", "r²SCAN can give a metal moments that are too large, or that the real one lacks, and can choose the wrong order."], "values": {"band_gap_eV": 0.0, "sizes_of_the_largest_moments_within_atomic_spheres_μB": {"Sc": 0.28, "Y": 0.19}}, "structure": {"cell": {"a": 3.663, "c": 6.042}, "sites": [["Y", "1a", 0, 0, 0], ["Sc", "1b", "1/3", "2/3", 0.4606], ["S", "1c", "2/3", "1/3", 0.7097]], "relaxed_in": "r²SCAN", "starting_structure": "a calculated one from the Alexandria database"}, "ground_state": {"method": "r²SCAN", "program": "dft", "energy_above_hull_meV_per_atom": 79, "band_gap_eV": 0.0, "magnetic_order": "antiferromagnetic"}, "run_times": {"this_property": ["HSE06 single point with band energies (6 atoms, 144 k-points, bands at 4 k-points, spin-polarised): 54 s on 16 vCPUs (AMD EPYC)."]}}